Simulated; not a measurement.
{"formula": "Ca2YCu2", "space_group": "P4/mbm", "property": "optical response and colour of a metal", "method": {"name": "r²SCAN", "program": "dft", "known_error": "In our tests on 21 metals, its reflectance near 633 nm missed the measured one by 4 percentage points in the median, but by 19 to 28 in copper, TiN and AuAl₂, and in an earlier test by 38 in VN."}, "notes": ["The spectrum is that of independent particles, without local fields or spin–orbit coupling. The free electrons' damping isn't calculated, but taken as 0.1 eV. The transitions between bands are smeared by 0.1 eV, and their lifetimes, which would smooth peaks and dips, are left out.", "A reflectance is a flat surface's at normal incidence, and the colour is that of its mirror reflection in daylight. They and ε are means over polarisations. The film is free-standing and has that mean ε, and the sunlight is AM1.5G. The sphere is far smaller than the wavelength, and a value for a range is a mean over photon energy.", "r²SCAN puts the filled d bands of Cu too high, so any transitions from them begin too low, in a true metal by some tenths of an eV.", "The lowest plasmon is taken as the first energy at which ε₁ rises through zero with an ε₂ under 2, or under 5 if that zero is sharp. The strongest peak of energy loss can lie far higher. Over 8 eV ε₁ often grazes zero, so the plasmon can be many eV wide, and another zero could have counted. Its energy hasn't been tested against measurement."], "structure": {"cell": {"a": 7.459, "c": 4.5}, "sites": [["Ca", "4g", 0.1702, 0.6702, 0], ["Y", "2b", 0, 0, 0.5], ["Cu", "4h", 0.3841, 0.8841, 0.5]], "relaxed_in": "r²SCAN", "starting_structure": "a calculated one from the Alexandria database"}, "values": {"unscreened_plasma_energy_of_free_electrons_eV": 2.84, "least_unscreened_plasma_energy_over_polarisations_eV": 2.41, "polarisation_of_plasmon_and_onset": "along c", "lowest_plasmon_eV": 10.66, "interband_onset_eV": null, "reflectance_percent": {"450 nm": 52, "550 nm": 60, "633 nm": 61, "650 nm": 61}, "permittivity_at_633_nm": {"ε1": -7.5, "ε2": 14}, "interband_ε2": {"0.5 eV": 73, "0.75 eV": 48, "1 eV": 34, "1.25 eV": 30, "1.5 eV": 20, "2 eV": 14, "3 eV": 5.8, "5 eV": 3.5}, "plasmonic_quality_−ε1/ε2_at_633_nm": 0.54, "colour_CIELAB": {"L*": 82, "a*": -1, "b*": 7, "C*": 7}, "sunlight_absorbed_by_an_opaque_piece_percent": 37, "daylight_through_a_10_nm_film_percent": 36, "width_of_hyperbolic_range_eV": 0.0, "absorption_of_a_small_sphere_in_water_um2_per_um3": {"400 to 700 nm": 30, "700 to 1350 nm": 5.8}, "mean_interband_ε2_from_800_to_2500_nm": 38}, "ground_state": {"method": "r²SCAN", "program": "dft", "energy_above_hull_meV_per_atom": 92, "magnetic_order": "none"}, "notes_on_the_results": {"notes": ["The free electrons' plasma energy is 2.84 eV (2.4 across c and 3.5 along c). The plasmon is given for light polarised along c, where the crystal conducts best. That polarisation's ε₁ first rises through zero at 3.09 eV, but with an ε₂ of 4.8 that is too damped to count as a plasmon. With such a loss a zero counts only if its width is under a fifth of its energy, and this one's width is 2.19 eV. The lowest zero that is sharp, or has little loss, is the plasmon at 10.66 eV.", "Up to 8 eV, the mean ε₂ of the transitions between bands has a local peak of 3.4 at 6.8 eV. For light polarised along c, the ε₂ of the transitions between bands is already over 1 at 0.3 eV, the lowest energy that is looked at, so no onset is given. A clear window, in which it stays under 1 just above the plasmon, is looked for only where the plasmon lies under 5 eV.", "At 633 nm, depending on the polarisation, it reflects 63% across c and 56% along c, a contrast of 7 points.", "The absorption of a small sphere of it in water has no strong, clear peak between 0.5 and 5 eV, but rises to 104 μm² per μm³ by 5 eV. The sphere's plasmon needs ε₁ near −3.5 and a small ε₂.", "From 6.09 eV to 6.48 eV, ε₁ is negative for one polarisation and positive for another, and that is the widest of several such stretches. But to count as hyperbolic it has to be larger in size than ε₂ in both, and no such range is 0.05 eV wide. Within that stretch it comes nearest at 6.27 eV, where ε is −0.35 + 2.2i across c and 0.48 + 2.9i along c."]}, "run_times": {"this_property": ["r²SCAN single point with independent-particle optics (10 atoms, 224 k-points, 112-point k-mesh for the optics, 170 bands, k·p interpolation between the k-points): 83 s on 4 vCPUs (AMD EPYC)."]}}